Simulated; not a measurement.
{"formula": "CuMgCoF6", "space_group": "C2/c", "property": "relaxed structure and formation energy", "method": {"name": "r²SCAN+U (U = 2.3 eV on Co)", "program": "dft", "known_error": "On oxides and halides with a U in our tests, it missed measured formation enthalpies by 0.03 eV per atom and volumes by 1% on average. Its competing phases and elements may have used any of our builds. Put on one zero, their energies agreed within 0.13 meV per atom in nine of ten, but about one magnetic run in fifty ended in another state."}, "notes": ["A learned potential took the relaxation's first steps, and DFT finished it. No distortion of lower symmetry was looked for, except any that an order of spins or orbitals brings, so the crystal may be unstable against one.", "The hull is built from a list of measured and predicted phases of these elements, in the same method. Most of those were relaxed by a learned potential and then loosely by DFT, which in a few left the potential's cell as it was.", "The energies of the metals with a U, and of O₂, F₂ and Cl₂, each have a shift that is fitted to measured formation enthalpies.", "In our tests on fluorides of Cr and Co, the method favoured the metal's higher valence by about 0.2 eV per metal atom, which bears on the energy above the hull.", "A label such as F1 counts that element's sites, in the structure's order.", "The formation energy is relative to fcc Cu, hcp Mg, Co's fitted energy and F₂'s fitted energy.", "Our list of phases has no other structure of this formula, so none was compared.", "r²SCAN+U can choose the wrong magnetic order, or give one to a crystal that really has none."], "caution": "Some of these results are doubtful; see the notes after them.", "values": {"formation_energy_eV_per_atom": -2.627, "energy_above_hull_meV_per_atom": 59, "band_gap_eV": 1.0, "gap_is_direct": false, "least_direct_gap_eV": 1.02, "density_g_per_cm3": 4.32, "volume_Å3_per_atom": 11.13, "magnetic_order": "ferrimagnetic", "kind_of_order_is_decided_in_this_method": false, "net_moment_μB_per_formula_unit": 2.0, "dimensions_of_bonding": 3, "is_polar": false, "nearest_neighbours_Å": {"Cu–F": 1.93, "Mg–F": 1.93, "Co–F": 1.99}, "neighbours": {"Cu": "6 F (2 at 1.93, 2 at 2.01 and 2 at 2.23 Å) [CuF₆ octahedron, uneven bonds, angles 86 to 94°]", "Mg": "6 F (2 at 1.93, 2 at 2.01 and 2 at 2.02 Å) [MgF₆ octahedron, angles 83 to 96°]", "Co": "6 F (2 at 1.99, 2 at 2.03 and 2 at 2.09 Å) [CoF₆ octahedron, angles 83 to 97°]", "F1": "1 Cu at 1.93 Å, 1 Mg at 2.02 Å and 1 Co at 2.09 Å", "F2": "1 Mg at 2.01 Å, 1 Cu at 2.01 Å and 1 Co at 2.03 Å", "F3": "1 Mg at 1.93 Å, 1 Co at 1.99 Å and 1 Cu at 2.23 Å"}, "shortest_distances_of_other_pairs_Å": {"Mg–Co": 2.96, "Cu–Co": 3.61, "Cu–Mg": 3.61}, "lowest_mixture_of_other_formulas": [{"formula": "CoF2", "space_group": "P4_2/mnm", "share_of_atoms": 0.333, "formation_energy_eV_per_atom": -2.363, "structure_is_from": "the Materials Project"}, {"formula": "CuF2", "space_group": "P2_1/c", "share_of_atoms": 0.333, "formation_energy_eV_per_atom": -1.847, "structure_is_from": "the Materials Project"}, {"formula": "MgF2", "space_group": "P4_2/mnm", "share_of_atoms": 0.333, "formation_energy_eV_per_atom": -3.849, "structure_is_from": "the Materials Project"}], "energy_above_that_mixture_meV_per_atom": 59}, "structure": {"cell": {"a": 5.109, "b": 8.927, "c": 8.786, "beta": 91.08}, "sites": [["Cu", "4a", 0, 0, 0], ["Mg", "4e", 0, 0.3213, 0.25], ["Co", "4e", 0, 0.6545, 0.25], ["F", "8f", 0.1554, 0.1525, 0.375], ["F", "8f", 0.1718, 0.4864, 0.3708], ["F", "8f", 0.1814, 0.1826, 0.8654]], "relaxed_in": "r²SCAN+U (U = 2.3 eV on Co)", "before_relaxation": {"source": "a calculated one from the Alexandria database", "space_group": "P-31c", "cell": {"a": 5.187, "c": 8.885}, "sites": [["Cu", "2b", 0, 0, 0], ["Mg", "2c", "1/3", "2/3", 0.25], ["Co", "2d", "2/3", "1/3", 0.25], ["F", "12i", 0.0049, 0.3398, 0.1296]]}}, "notes_on_the_results": {"notes": ["The crystal's relaxation began in space group P-31c with 18 atoms in the primitive cell, and didn't keep that symmetry.", "Through its 6 F, Cu shares corners with 6 Mg and 6 Co. Through its 6 F, Mg shares edges with 3 Co, and corners with 6 Cu. Through its 6 F, Co shares edges with 3 Mg, and corners with 6 Cu.", "The magnetic order is undecided, since the lowest states are too close to rank with confidence.", "Occupations of the d shells' natural orbitals, out of 1 for each spin, with U = 2.3 eV on Co: Co, majority 1.00 × 3, 0.99 × 2 and minority 1.00 × 2, 0.10, 0.08, 0.03.", "The electrons with a U may settle in several states, and this is the lowest that a search found in this cell.", "The band gap is indirect, from a point near k = (0.24, 0, −0.3) to a point near k = (0.37, 0.01, 0.27). Both edges of the gap belong to the majority spin. The least direct gap within one spin lies at a point near k = (0.35, 0.01, 0.41). Here k is in the reciprocal axes of the conventional cell.", "The crystal has moments on Cu, which has no U, and in our tests on such compounds the gap in r²SCAN+U was typically a third of HSE06's."]}, "run_times": {"relaxation_and_ground_state": ["The learned potential PET-OMat, first guess at the structure, which DFT may not use (18 atoms): 8 s on 4 vCPUs (Intel Xeon).", "r²SCAN+U single point (18 atoms, 48 k-points, spin-polarised): 15 s on 4 vCPUs (AMD EPYC).", "r²SCAN+U search for the lowest filling of the orbitals, 3 runs (spin-polarised, light settings): from 55 s (36 atoms, 12 k-points) to 2.6 min (18 atoms, 18 k-points) on 4 vCPUs (AMD EPYC), summing to 4.6 min.", "r²SCAN+U single point, 9 runs: from 13 s (18 atoms, 48 k-points, spin-polarised) to 30 s (36 atoms, 16 k-points, spin-polarised, light settings) on 4 vCPUs (AMD EPYC), summing to 3.0 min.", "r²SCAN+U single point, 45 runs (spin-polarised): from 8 s (18 atoms, 96 k-points, light settings) to 80 s (36 atoms, 90 k-points) on 16 vCPUs (AMD EPYC), summing to 21 min.", "r²SCAN+U relaxation, 6 runs (spin-polarised): from 13 s (18 atoms, 48 k-points, 5 steps) to 80 s (36 atoms, 54 k-points, 9 steps) on 16 vCPUs (AMD EPYC), summing to 4.0 min.", "r²SCAN+U single point, 2 runs (18 atoms, 196 k-points, spin-polarised, light settings): 24 to 32 s each on 16 vCPUs (AMD EPYC).", "r²SCAN+U single point with band energies, 3 runs (18 atoms, 180 k-points, spin-polarised): from 22 s (bands at 34 k-points) to 23 s (bands at 80 k-points) on 16 vCPUs (AMD EPYC), summing to 67 s.", "Together these used 7.7 vCPU-hours."]}}